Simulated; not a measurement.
{"material": "amorphous Ti₅₂Ga₄₈ oxide", "family": "optical oxide films and glasses", "design": {"base": "Ti", "second": "Ga", "second_percent": 48, "third": null, "third_percent": 0, "fourth": null, "fourth_percent": 0}, "nominal_atomic_percent": {"Ga": 17.39, "O": 63.77, "Ti": 18.84}, "method": "One cell of this glass, which learned potentials quenched from the melt and DFT then relaxed. One cell's values scatter about the glass's. Springs kept the hot anions from pairing. So fast a quench leaves more disorder than a real glass has, and the composition may really crystallise or unmix. VASP then calculated the cells in r²SCAN+rVV10 at one k-point, without spin. A cell counts as relaxed if no force is over 0.15 eV/Å. A learned potential proposes how the ions follow a strain or a field, and directions in which it slides are pinned. That can leave one cell's modulus a fifth too high. The moduli are Voigt's averages, an upper bound. Neighbours are counted within 1.32 times the cation's usual distance to its three nearest anions, and their means are over the cations. The mean bond length averages each kind of bond's median. The formation energy is from the elements' crystals and molecules, whose runs had their own cutoff and k-meshes, with no correction. The electrons' responses are plain r²SCAN's. The spectrum is of independent electrons on a finer mesh, with the empty bands raised by HSE06's shift. Tauc's line is fitted where α is 30,000 to 200,000 per cm, and no gap is given where it ends well below the cells' lowest transitions. The index is at 633 nm, from ε∞ in a finite field, with that spectrum's dispersion.", "check_against_measurements": {"summary": "Against measurements on dense films and bulk glasses of oxides and oxynitrides, this method's mean error, and its root-mean-square error in a change, were: density 1% low and 5% (45 cases); Young's modulus 18% low and 21% (29 cases); index 1% high and 3% (34 cases); dielectric constant κ 3% low and 37% (76 cases); Tauc gap 13% low and 23% (31 cases, and 1 with no value). Over amorphous materials of all sorts, they were 1% high and 2% for 50 bond lengths, and 1% high and 13% for 53 coordination numbers. No formation energy or thermal conductivity was compared.", "properties": {"density": {"bar": "met", "least_change_taken_as_resolved": "12%"}, "Young's modulus": {"bar": "missed, with an error in a change of 21% (23% among films), against a bar of 11% and 64% for predicting no change", "least_change_taken_as_resolved": "26%"}, "refractive index": {"bar": "missed, with an error in a change of 4.1% among films, against a bar of 3.5% and 19% for predicting no change", "least_change_taken_as_resolved": "7%"}, "dielectric constant κ": {"bar": "missed, with an error in a change of 37% (45% among films), against a bar of 15% and 90% for predicting no change", "least_change_taken_as_resolved": "57%"}, "Tauc gap": {"bar": "missed, with an error in a change of 23%, against a bar of 9% and 39% for predicting no change", "least_change_taken_as_resolved": "26%"}, "mean bond length": {"bar": "missed, with an error in a change of 2.7% among films, against a bar of 2% and 22% for predicting no change", "least_change_taken_as_resolved": "4%"}, "mean coordination number": {"bar": "missed, with an error in a change of 13% (15% among films), against a bar of 10% and 69% for predicting no change", "least_change_taken_as_resolved": "17%"}}}, "atoms_in_the_cell": {"Ga": 16, "O": 62, "Ti": 19}, "density_g_per_cm3": 4.451, "youngs_modulus_gpa": 130.91, "mean_coordination": 5.171, "mean_bond_length_angstrom": 1.917, "formation_energy_ev_per_atom": -2.745, "static_dielectric_constant": 18.913, "refractive_index": 2.162, "tauc_gap_ev": 4.247, "bulk_modulus_gpa": 112.227, "shear_modulus_gpa": 50.135, "electronic_dielectric_constant": 4.458, "hse06_gap_between_levels_at_gamma_ev": 3.956, "failures": [], "structure_from_the_learned_potential": {"cubic_cell_side_angstrom": 10.41, "positions_angstrom": {"Ga": [[1.831, 4.804, 5.667], [1.324, 1.752, 6.824], [1.086, 5.202, 2.704], [6.645, 8.211, 6.302], [4.165, 2.036, 8.634], [0.24, 7.651, 9.688], [0.29, 9.766, 1.638], [10.385, 2.662, 3.99], [3.416, 7.104, 4.914], [1.835, 10.213, 4.502], [2.803, 9.988, 10.19], [4.131, 9.201, 2.554], [3.869, 9.438, 7.017], [9.197, 10.323, 5.152], [2.777, 6.444, 7.738], [1.145, 2.342, 9.853]], "O": [[2.04, 1.177, 0.569], [7.584, 4.06, 4.701], [7.149, 6.885, 5.044], [6.924, 5.958, 10.31], [4.406, 3.909, 4.218], [1.258, 3.288, 2.758], [3.077, 1.432, 4.049], [0.438, 8.146, 2.514], [2.041, 6.038, 1.447], [9.691, 6.683, 5.0], [5.863, 8.803, 3.046], [10.325, 4.149, 5.101], [7.964, 7.523, 2.171], [0.867, 9.238, 0.001], [2.711, 9.389, 8.48], [4.839, 8.277, 5.94], [9.42, 6.217, 9.884], [0.372, 1.299, 5.126], [8.91, 5.269, 7.382], [8.419, 3.808, 0.754], [4.864, 2.129, 6.953], [6.506, 9.226, 0.45], [4.181, 0.569, 2.007], [10.248, 8.073, 7.943], [5.759, 1.611, 4.78], [8.988, 10.389, 1.323], [8.244, 10.137, 8.97], [3.828, 3.051, 1.731], [8.939, 2.358, 2.872], [2.363, 3.064, 5.957], [1.261, 5.284, 7.407], [10.318, 2.905, 7.851], [2.555, 0.184, 6.235], [3.505, 8.56, 0.893], [0.135, 0.395, 7.587], [9.744, 1.764, 10.135], [7.117, 7.715, 7.987], [4.922, 3.238, 9.812], [4.117, 6.189, 9.034], [1.915, 5.882, 4.193], [6.875, 0.882, 2.332], [4.558, 5.507, 0.968], [8.653, 9.33, 3.662], [2.381, 7.897, 6.555], [0.922, 4.124, 10.041], [1.219, 0.388, 2.809], [8.176, 1.498, 5.163], [4.541, 0.658, 9.891], [7.579, 1.896, 7.644], [3.501, 5.673, 6.192], [0.335, 9.223, 5.362], [7.599, 9.781, 6.106], [4.655, 6.416, 3.52], [5.592, 10.162, 7.662], [9.713, 5.679, 2.476], [6.751, 5.415, 2.488], [6.899, 1.529, 10.384], [6.404, 5.045, 8.09], [6.174, 3.11, 2.265], [3.008, 8.783, 3.936], [2.328, 1.988, 8.461], [1.88, 6.873, 9.403]], "Ti": [[8.836, 5.199, 5.517], [7.733, 6.204, 8.594], [8.389, 1.877, 1.114], [6.489, 10.266, 9.432], [9.476, 7.575, 3.407], [5.272, 1.794, 1.16], [4.043, 2.509, 5.224], [7.453, 9.535, 2.09], [6.389, 7.004, 3.409], [7.234, 2.472, 3.909], [1.0, 9.081, 7.132], [6.584, 1.023, 6.431], [5.408, 5.002, 9.593], [2.546, 1.866, 2.329], [4.977, 4.588, 2.555], [3.178, 6.723, 0.364], [9.112, 1.211, 8.438], [8.304, 5.495, 1.202], [0.041, 4.602, 8.537]]}}, "structure_relaxed_by_dft": {"cubic_cell_side_angstrom": 10.402, "positions_angstrom": {"Ga": [[1.828, 4.794, 5.66], [1.326, 1.736, 6.819], [1.072, 5.2, 2.697], [6.632, 8.214, 6.303], [4.169, 2.029, 8.627], [0.245, 7.635, 9.691], [0.29, 9.766, 1.629], [10.37, 2.664, 3.987], [3.406, 7.094, 4.905], [1.831, 10.191, 4.494], [2.813, 9.976, 10.171], [4.132, 9.184, 2.546], [3.875, 9.443, 7.006], [9.197, 10.324, 5.156], [2.783, 6.434, 7.727], [1.154, 2.355, 9.859]], "O": [[2.047, 1.174, 0.573], [7.581, 4.073, 4.684], [7.149, 6.882, 5.046], [6.901, 5.971, 10.306], [4.425, 3.915, 4.214], [1.262, 3.286, 2.752], [3.086, 1.432, 4.049], [0.429, 8.15, 2.523], [2.025, 6.071, 1.454], [9.687, 6.673, 5.006], [5.864, 8.796, 3.051], [10.313, 4.148, 5.107], [7.961, 7.529, 2.171], [0.879, 9.231, 10.399], [2.708, 9.366, 8.459], [4.825, 8.268, 5.92], [9.396, 6.223, 9.899], [0.366, 1.293, 5.121], [8.909, 5.282, 7.392], [8.402, 3.811, 0.744], [4.869, 2.124, 6.944], [6.496, 9.218, 0.452], [4.186, 0.567, 2.0], [10.234, 8.054, 7.942], [5.759, 1.617, 4.771], [8.978, 10.388, 1.325], [8.257, 10.123, 8.984], [3.829, 3.048, 1.731], [8.924, 2.362, 2.87], [2.368, 3.053, 5.952], [1.257, 5.271, 7.404], [10.311, 2.896, 7.836], [2.543, 0.179, 6.229], [3.513, 8.544, 0.878], [0.129, 0.376, 7.578], [9.744, 1.768, 10.131], [7.083, 7.722, 8.008], [4.929, 3.227, 9.813], [4.135, 6.189, 9.02], [1.911, 5.882, 4.186], [6.876, 0.891, 2.323], [4.545, 5.496, 0.964], [8.627, 9.326, 3.672], [2.359, 7.869, 6.525], [0.906, 4.14, 10.041], [1.224, 0.395, 2.804], [8.16, 1.507, 5.163], [4.539, 0.642, 9.877], [7.569, 1.899, 7.667], [3.511, 5.648, 6.187], [0.334, 9.198, 5.349], [7.606, 9.781, 6.124], [4.641, 6.423, 3.506], [5.592, 10.147, 7.645], [9.684, 5.672, 2.49], [6.739, 5.42, 2.474], [6.887, 1.526, 10.372], [6.414, 5.025, 8.087], [6.18, 3.111, 2.25], [3.0, 8.771, 3.923], [2.328, 1.99, 8.458], [1.888, 6.854, 9.389]], "Ti": [[8.821, 5.197, 5.524], [7.715, 6.209, 8.601], [8.374, 1.89, 1.102], [6.493, 10.238, 9.418], [9.462, 7.584, 3.426], [5.277, 1.793, 1.158], [4.046, 2.514, 5.218], [7.449, 9.526, 2.09], [6.38, 6.997, 3.412], [7.223, 2.483, 3.889], [1.0, 9.048, 7.12], [6.59, 1.04, 6.425], [5.406, 4.994, 9.587], [2.547, 1.861, 2.331], [4.969, 4.586, 2.548], [3.177, 6.712, 0.362], [9.112, 1.206, 8.435], [8.291, 5.503, 1.203], [0.034, 4.591, 8.52]]}}, "run_times": ["melt and quench on the learned potential PET-MAD-S 1.6 (with VASP's single points, to correct its pressure), 6 runs (97 to 102 atoms): 1,851 to 4,081 s each on 16 vCPUs (AMD EPYC, Intel Xeon).", "r²SCAN+rVV10 relaxation in VASP, 6 runs (97 to 102 atoms): 683 to 1,106 s each on 16 vCPUs (AMD EPYC, Intel Xeon).", "r²SCAN response to a field in VASP, 4 runs (97 to 102 atoms): 1,277 to 2,495 s each on 16 vCPUs (AMD EPYC, Intel Xeon).", "r²SCAN+rVV10 force constants in VASP, 4 runs (97 to 102 atoms): 1,308 to 2,724 s each on 16 vCPUs (AMD EPYC, Intel Xeon).", "r²SCAN+rVV10 elastic constants in VASP, 6 runs (97 to 102 atoms): 2,278 to 3,522 s each on 16 vCPUs (AMD EPYC, Intel Xeon).", "HSE06 levels in VASP, 4 runs (97 to 102 atoms): 245 to 723 s each on 16 vCPUs (AMD EPYC, Intel Xeon).", "r²SCAN optical spectrum in VASP, 4 runs (97 to 102 atoms): 1,899 to 2,306 s each on 16 vCPUs (AMD EPYC)."]}